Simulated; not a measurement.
{"formula": "Ba2Pt4Zn5", "space_group": "Fmmm", "property": "plasma frequency and Fermi velocity", "method": {"name": "r²SCAN", "program": "The DFT code and BoltzTraP2 26.3.1", "known_error": "In our tests on 28 metals, its plasma frequencies missed the measured ones by 13% in the median and were mostly too high, most of all in the magnets Fe and FeSn, at 1.7 and 2.6 times the measured."}, "notes": ["BoltzTraP2 interpolated the bands from 1144 irreducible k-points. The sums over the Fermi surface are at 300 K, without spin–orbit coupling. The plasma frequency is Drude's, unscreened. All electrons are taken to have one mean free path λ, which isn't calculated. Correlations that make electrons heavier are left out."], "structure": {"cell": {"a": 5.764, "b": 10.588, "c": 15.008}, "sites": [["Ba", "8i", 0, 0, 0.3497], ["Pt", "16m", 0, 0.1566, 0.1249], ["Zn", "4a", 0, 0, 0], ["Zn", "8e", 0.25, 0.25, 0], ["Zn", "8f", 0.25, 0.25, 0.25]], "relaxed_in": "r²SCAN", "starting_structure": "a calculated one from the Alexandria database"}, "values": {"plasma_frequency_eV": 3.03, "rms_fermi_velocity_1e5_m_per_s": 5.23, "resistivity_times_mean_free_path_1e-16_ohm_m2": 32.3, "lowest_plasma_frequency_eV": 2.09, "highest_plasma_frequency_eV": 4.22, "resistivity_times_mean_free_path_along_best_axis_1e-16_ohm_m2": 18.5, "resistivity_times_mean_free_path_along_worst_axis_1e-16_ohm_m2": 53.2}, "ground_state": {"method": "r²SCAN", "program": "dft", "energy_above_hull_meV_per_atom": 54, "magnetic_order": "none"}, "notes_on_the_results": {"notes": ["The plasma frequency is 4.22 eV along c, 2.32 along b and 2.09 along a, with a root mean square of 3.03. On their own k-mesh, these sums have 0.27 states per eV and atom at the Fermi level.", "The resistivity times λ is 18.5 × 10⁻¹⁶ Ω m² along c, 50.1 along b and 53.2 along a, with a harmonic mean of 32.3."]}, "run_times": {"this_property": ["r²SCAN single point with band energies, 7 runs (11 atoms, 240 k-points): from 13 s (bands at 70 k-points) to 37 s (bands at 1,144 k-points) on 16 vCPUs (AMD EPYC), summing to 2.8 min.", "BoltzTraP2, band interpolation and Boltzmann transport, 4 runs (11 atoms, 5 bands): from 4 s (70 irreducible k-points) to 10 s (1,144 irreducible k-points) on 4 vCPUs (AMD EPYC), summing to 24 s.", "Together these used 46 vCPU-minutes."]}}